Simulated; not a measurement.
{"formula": "Lu2MoO6", "space_group": "C2/c", "property": "large polarons", "method": {"name": "r²SCAN, by Fröhlich's model and Feynman's solution of it, from the band masses, the Born charges and the vibrations at Γ", "program": "dft", "known_error": "In our tests on six simple semiconductors and halides, the electrons' coupling lay within 20% of the value that follows from measurements in five (listed by Devreese, arXiv:cond-mat/0004497) and was half of it in CuCl (whose measured phonon we took from memory), and holes, edges of d or f bands and compounds of Pb, Bi or Po weren't tested."}, "notes": ["r²SCAN puts lutetium's filled 4f level too high, which may make the holes too heavy. In our tests on 66 wide-gap oxides of Lu, their conductivity mass in r²SCAN was typically 1.5 times that on HSE06's bands, and in 20 it was over twice that.", "Masses are in electron masses, at the polar phonons' energy from each band edge, and α is the Fröhlich coupling. The model leaves out short-range forces, which can trap a carrier whatever its α.", "Here k is in the reciprocal vectors of the cell that is given.", "The remaining notes are on the crystal's structure and ground state.", "The gap in r²SCAN is typically 20 to 30% too narrow, by our tests."], "caution": "The crystal's structure or ground state is in some doubt; see the notes after the results.", "values": {"electron_frohlich_coupling": 7.6, "electron_polaron_binding_meV": null, "electron_polaron_mass_m_e": null, "hole_frohlich_coupling": 7.48, "hole_polaron_binding_meV": null, "hole_polaron_mass_m_e": null, "mean_longitudinal_polar_phonon_meV": 59}, "structure": {"cell": {"a": 16.21, "b": 10.865, "c": 5.258, "beta": 108.73}, "sites": [["Lu", "4e", 0, 0.1055, 0.25], ["Lu", "4e", 0, 0.638, 0.25], ["Lu", "8f", 0.1663, 0.1164, 0.8761], ["Mo", "8f", 0.1553, 0.3616, 0.4375], ["O", "8f", 0.0706, 0.2338, 0.58], ["O", "8f", 0.0795, 0.4705, 0.487], ["O", "8f", 0.0913, 0.0207, 0.0793], ["O", "8f", 0.1065, 0.2809, 0.1261], ["O", "8f", 0.2281, 0.2961, 0.7456], ["O", "8f", 0.2384, 0.4493, 0.3623]], "relaxed_in": "r²SCAN", "starting_structure": "a calculated one from the Materials Project"}, "ground_state": {"method": "r²SCAN", "program": "dft", "energy_above_hull_meV_per_atom": 0, "magnetic_order": "none"}, "notes_on_the_results": {"notes": ["ε∞ is 4.58 and ε₀ is 18.0, and 1/ε∞ − 1/ε₀, as a mean over directions, is 0.162. The longitudinal polar modes that screen most lie between 24 and 108 meV. One mean stands for them only roughly.", "Electrons, at the zone-boundary point k = (1, 0, 0): the conductivity mass is 8.1, and α uses ⟨√m⟩² = 8.8. Summed over the polar modes, α is 7.60, and with a mean phonon of 59 meV the length √(ħ/2mω) is 2.7 Å. The polaron is bound by 533 meV, and its mass is 360. With the band's anisotropy, the coupling adds to the polaron's mass, to first order, as α = 11.02 would in a round band. By direction and band, the masses run from about 2.6 to 29 or more, so one mass stands for them only roughly. The polaron's binding and mass count as no value, since so strongly coupled a carrier may well trap itself and hop, which a large polaron's model doesn't describe. Many carriers would lie further from the edge than the band was followed, so the conductivity mass and the polaron's mass are rough. Another valley at a point near k = (0.5, 0.35, −0.34), 0.07 eV further from the gap, is left out.", "Holes, at Γ: the conductivity mass is 2.6, and α uses ⟨√m⟩² = 8.6. Summed over the polar modes, α is 7.48, and with a mean phonon of 59 meV the length √(ħ/2mω) is 2.7 Å. The polaron is bound by 523 meV, and its mass is 390. With the band's anisotropy, the coupling adds to the polaron's mass, to first order, as α = 15.18 would in a round band. By direction and band, the masses run from about 1.0 to 200 or more, so one mass stands for them only roughly. The polaron's binding and mass count as no value, since so strongly coupled a carrier may well trap itself and hop, which a large polaron's model doesn't describe. Many carriers would lie further from the edge than the band was followed, so the conductivity mass and the polaron's mass are rough.", "Each band within 0.12 eV of an edge is calculated out to 0.4 Å⁻¹ from it, and interpolated smoothly between the calculated directions. The conductivity mass is from the carriers' mean squared speed in those bands, by Boltzmann's weights. Their kT is set to two fifths of the phonons' energy, so that a parabolic band's current would be carried at that energy.", "For the coupling and the range of masses, a band is taken as a parabola in each direction, which understates α and the polaron's mass where it flattens further out. Where it doesn't reach the phonons' energy, the parabola is fitted where it comes nearest to that, and is rough. In the coupling, a split-off band counts by its Boltzmann factor at 300 K, or is left out if it's over 0.04 eV away and flat in some direction. A polaron's mass is the conductivity mass times the factor that Feynman's whole solution gives for the ellipsoid that best fits its band.", "The remaining notes are on the crystal's structure and ground state.", "Learned potentials relaxed some other structures of this formula and put them higher, and DFT didn't calculate them, so one may still be lower."]}, "run_times": {"this_property": ["r²SCAN DFPT Γ-point phonons, permittivity and Born charges with their ground state (36 atoms, 40 k-points, further k-points of its own for the field's response): 2.2 min on 16 vCPUs (AMD EPYC).", "r²SCAN single point with band energies (36 atoms, 30 k-points, bands at 105 k-points): 4 s on one H100 GPU.", "r²SCAN single point with band energies, 3 runs (36 atoms, 30 k-points): from 30 s (bands at 15 k-points) to 2.7 min (bands at 105 k-points) on 4 vCPUs, summing to 4.0 min.", "r²SCAN single point with band energies (36 atoms, 30 k-points, bands at 15 k-points): 11 s on 16 vCPUs (AMD EPYC).", "r²SCAN single point with band energies (36 atoms, 30 k-points, bands at 169 k-points): 84 s on 16 vCPUs (Intel Xeon).", "Together these used 77 vCPU-minutes and 4 s of an H100."]}}